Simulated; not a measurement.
{"formula": "Mg2Pd4AuBi", "space_group": "R-3m", "property": "orbital make-up of the electronic states", "method": {"name": "r²SCAN, with Löwdin's projections of the states", "program": "our DFT code", "known_error": "In our tests on 61 crystals, our DFT code and VASP agreed within 0.05 eV on a centre and 1 point on a share nine times in ten, but another choice of orbitals often changes a share by 10 to 60% of itself, and typically moves a centre by 0.1 eV, or by 0.3 for an early metal's d and 0.7 for a metal's p."}, "notes": ["Our DFT code projects the states on free atoms' orbitals, made orthogonal by Löwdin's method, and our own script averages over energy, so counts and shares are approximate.", "A shell's centre is the mean energy of the middle 80% of its filled states, over all its element's atoms, and its marks are the means around their 10% and 90% points. Its count includes its share of the bonds, so a formally empty shell has one too.", "Energies are from the Fermi level, and states are counted down to −12 eV, or −17 for Bi 6s and Bi 6p. A shell may have gaps between its marks, so its centre is a mean and needn't be a level. Weight in a distant band can pull a mark far out, and the centre too.", "Densities of states are of both spins, and are converged to about 5%, except beside narrow peaks and in dips. Those at the Fermi level are averaged over about 0.1 eV, so beside a steep edge they take in its tail.", "The rest of the states lies in shells that aren't named, such as most elements' outer s, or in no orbital, as between the atoms. Most metals' empty p shells aren't projected on, so their neighbours' counts and shares take in part of that weight.", "These states are calculated without spin–orbit coupling, which would split Au 5d and Bi 6p."], "structure": {"cell": {"a": 4.553, "c": 22.81}, "sites": [["Mg", "6c", 0, 0, 0.2584], ["Pd", "6c", 0, 0, 0.1217], ["Pd", "6c", 0, 0, 0.3761], ["Au", "3a", 0, 0, 0], ["Bi", "3b", 0, 0, 0.5]], "relaxed_in": "r²SCAN", "starting_structure": "a calculated one from the Alexandria database"}, "values": {"filled_shells": {"Pd 4d": {"electrons_per_atom": 9.5, "centre_eV": -2.86, "lower_mark_eV": -4.8, "upper_mark_eV": -1.5}, "Au 5d": {"electrons_per_atom": 9.8, "centre_eV": -4.35, "lower_mark_eV": -5.4, "upper_mark_eV": -1.9}, "Bi 6s": {"electrons_per_atom": 1.7, "centre_eV": -11.45, "lower_mark_eV": -12.4, "upper_mark_eV": -3.6}, "Bi 6p": {"electrons_per_atom": 3.6, "centre_eV": -3.91, "lower_mark_eV": -6.0, "upper_mark_eV": -0.5}}, "states_at_the_fermi_level_per_eV_per_atom": 0.35, "mean_states_per_eV_per_atom_in_ranges_from_the_fermi_level": {"−1.5 to 0 eV": 0.48, "−0.3 to 0 eV": 0.41, "0 to 0.3 eV": 0.32, "0 to 1.5 eV": 0.29}, "shares_at_the_fermi_level_percent": {"Pd 4d": 35, "Bi 6p": 22, "Au 5d": 3, "Bi 6s": 3, "the rest": 37}, "states_at_the_fermi_level_per_eV_per_atom_of_its_element": {"Pd 4d": 0.25, "Au 5d": 0.084, "Bi 6s": 0.074, "Bi 6p": 0.63}}, "ground_state": {"method": "r²SCAN", "program": "our DFT code", "energy_above_hull_meV_per_atom": 62, "magnetic_order": "none"}, "notes_on_the_results": {"notes": ["Within 1.5 eV of the Fermi level the density of states, per eV and atom and averaged over about 0.1 eV, is highest (1.38) at the lower end of that range. Within 1.5 eV of the Fermi level it is lowest (0.26) at +0.70 eV."]}, "run_times": {"this_property": ["Our DFT code, r²SCAN single point with density of states (8 atoms, 9×9×9 k-mesh, 17×17×17 k-mesh for the density of states): 25 s on 16 vCPUs (AMD EPYC)."]}}